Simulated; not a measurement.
{"formula": "Ce2FeO5", "space_group": "Pnma", "property": "orbital make-up of the electronic states", "method": {"name": "r²SCAN+U (U = 1 eV on Ce and 2.5 eV on Fe), with Löwdin's projections of the states", "program": "dft", "known_error": "We haven't tested it with a U on an f shell, and without a U another choice of orbitals often changes a share by 10 to 60% of itself, and typically moves a centre by 0.1 eV, or by 0.3 for an early metal's d and 0.7 for a metal's p."}, "notes": ["The DFT code projects the states on free atoms' orbitals, made orthogonal by Löwdin's method, and our own script averages over energy, so counts and shares are approximate.", "A shell's centre is the mean energy of the middle 80% of its filled states, over all its element's atoms, and its marks are the means around their 10% and 90% points. Its count includes its share of the bonds, so a formally empty shell has one too.", "What a shell has below the lowest energy that is counted, as in the 2s bands of N, O and F, is left out, so its count can be short.", "Energies are from the valence-band top, and states are counted down to −12 eV. A shell may have gaps between its marks, so its centre is a mean and needn't be a level. Weight in a distant band can pull a mark far out, and the centre too.", "The U lowers the filled states of the shell that it acts on and raises the empty ones, so these figures depend on its size.", "The shares of the highest filled and the lowest empty state are means over any states that are degenerate with them. Those within 0.3 eV can differ, since a flatter band nearby can outweigh that state.", "The rest of the states lies in shells that aren't named, such as most elements' outer s, or in no orbital, as between the atoms. Most metals' empty p shells aren't projected on, so their neighbours' counts and shares take in part of that weight.", "The d shell of Ce is wide enough to take in part of the neighbours' states, so its weight in the filled states can be too high.", "These states are calculated without spin–orbit coupling, which would split Ce 4f.", "The remaining notes are on the crystal's structure and ground state.", "In our tests on oxides, the gap in r²SCAN with a U missed measured ones by 0.5 eV on average, and was about as often too wide as too narrow.", "r²SCAN+U can choose the wrong magnetic order, or give one to a crystal that really has none."], "caution": "The crystal's structure or ground state is in some doubt; see the notes after the results.", "structure": {"cell": {"a": 10.7, "b": 3.804, "c": 11.371}, "sites": [["Ce", "4c", 0.0995, 0.25, 0.2207], ["Ce", "4c", 0.1419, 0.25, 0.5621], ["Fe", "4c", 0.1881, 0.25, 0.8762], ["O", "4c", 0.0251, 0.25, 0.8178], ["O", "4c", 0.2194, 0.25, 0.0456], ["O", "4c", 0.2485, 0.25, 0.382], ["O", "4c", 0.2739, 0.25, 0.7241], ["O", "4c", 0.4853, 0.25, 0.0974]], "relaxed_in": "r²SCAN+U (U = 1 eV on Ce and 2.5 eV on Fe)", "starting_structure": "a calculated one from the Alexandria database"}, "values": {"filled_shells": {"Ce 5d": {"electrons_per_atom": 1.3, "centre_eV": -4.48, "lower_mark_eV": -5.9, "upper_mark_eV": -3.0}, "Ce 4f": {"electrons_per_atom": 1.0, "centre_eV": -1.45, "lower_mark_eV": -4.0, "upper_mark_eV": 0.0}, "Fe 3d": {"electrons_per_atom": 5.7, "centre_eV": -6.83, "lower_mark_eV": -7.8, "upper_mark_eV": -3.0}, "O 2p": {"electrons_per_atom": 4.8, "centre_eV": -3.79, "lower_mark_eV": -5.7, "upper_mark_eV": -2.4}}, "shares_within_0.3_eV_of_the_valence_band_top_percent": {"Ce 4f": 97, "O 2p": 1, "Fe 3d": 1, "Ce 5d": 1}, "shares_within_0.3_eV_of_the_conduction_band_bottom_percent": {"Ce 4f": 93, "O 2p": 5, "Fe 3d": 1, "Ce 5d": 1, "the rest": 1}, "shares_of_the_highest_filled_state_percent": {"Ce 4f": 97, "O 2p": 2, "Ce 5d": 1, "Fe 3d": 1}, "shares_of_the_lowest_empty_state_percent": {"Ce 4f": 95, "O 2p": 3, "Ce 5d": 1, "Fe 3d": 1, "the rest": 1}}, "ground_state": {"method": "r²SCAN+U", "program": "dft", "energy_above_hull_meV_per_atom": 53, "magnetic_order": "antiferromagnetic"}, "notes_on_the_results": {"notes": ["The remaining notes are on the crystal's structure and ground state.", "The lowest calculated mixture of competing phases rests on the fitted energy of Fe, with which that metal's compounds are usually off by 0.1 eV for each of its atoms, and seldom by over 0.3. Alloys and other metal-rich compounds of Fe are left out in r²SCAN+U, and one of them might lower the mixture.", "The electrons with a U may settle in several states, and this is the lowest that a search found in this cell."]}, "run_times": {"this_property": ["r²SCAN+U single point with density of states (64 atoms, 60 k-points, 240-point k-mesh for the density of states, spin-polarised): 39 min on 16 vCPUs (Intel Xeon)."]}}